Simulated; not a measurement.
{"subject": "wurtzite CdSe with Al on 2.78% of the Cd sites (4.9×10²⁰ cm⁻³)", "series": ["Dopants on 2.78% of the Cd sites of wurtzite CdSe (4.9×10²⁰ cm⁻³)", "Al on Cd in wurtzite CdSe"], "host": {"name": "wurtzite CdSe", "space_group": "P6_3mc", "conventional_vectors_ang": {"a": [2.158, 3.738, 0.0], "b": [2.158, -3.738, 0.0], "c": [0.0, 0.0, -7.043]}, "about": "Its lattice was relaxed beforehand in our DFT code, with r²SCAN+rVV10.", "conduction_edge_at": "Γ", "valence_edge_at": "Γ"}, "cell": {"about": "One neutral dopant in a periodic cell with the undoped lattice, so the dopants form an ordered array, all of them substitutional, with no pairs, clusters or compensating defects. It doesn't show whether so much can be dissolved, or how much of it would be active in a real sample. In particular, one neutral dopant can't form a negative DX centre by taking another's electron.", "formula": "Cd35Se36Al", "nearest_dopants_apart_ang": 12.9, "vectors_ang": [[6.474, -11.214, 0.0], [-6.474, -11.214, 0.0], [0.0, 0.0, -14.086]]}, "structure": {"method": "r²SCAN in VASP 6.6.1 (our patched build), on a k-mesh of 3×3×3, through Γ, with our own optimiser. PBEsol first relaxed 6 starts with no symmetry in a cell of 72 atoms: the dopant on its site, with its neighbours moved out or in, with a bond broken in either of two ways, and shaken. r²SCAN then relaxed the lowest few there, each with the symmetry that it nearly had, and the best once more with no symmetry and a bond stretched. A form with less symmetry is taken only if it's lower by about 0.03 eV. In r²SCAN, a dopant whose valence differs from the replaced atom's began with a moment, and unless one is given lost it, or was lower without it. A hybrid's own relaxation, which wasn't run, might trap a carrier that this leaves free.", "site": "Cd site, beside 4 Se", "point_group": "3m", "keeps_the_site's_symmetry": true, "dopant's_move_ang": 0.0, "bonds_ang": ["Se 2.426", "Se 2.428", "Se 2.428", "Se 2.428"], "the_replaced_atom's_bonds_ang": ["Se 2.641", "Se 2.641", "Se 2.641", "Se 2.646"], "atoms_near_the_dopant_ang": ["Al 0.000 0.000 0.000", "Se 0.000 0.000 2.426", "Se 0.000 2.294 -0.797", "Se -1.986 -1.147 -0.797", "Se 1.986 -1.147 -0.797"]}, "lattice_strain": {"method": "r²SCAN in VASP 6.6.1 (our patched build): the doped cell's stress, less the undoped cell's and corrected for the plane waves' cutoff and the forces left on its atoms, over the host's stiffness. This is the strain that would free the cell, to first order, averaged over the dopant's orientations. It includes the free carriers' own effect. The bands below are at the undoped lattice, and the gap's further change is the undoped host's under this strain, in r²SCAN.", "known_error": "Against measured lattices, for 17 dopants in Si, Ge, diamond, GaAs, GaSb and two oxides, the median error in the strain over the dopants' density was 0.25 Å³, or 9%, with every sign right, which passed our check. In those oxides, Nb's in SrTiO₃ was 1% too large, and Sn's in In₂O₃ 37% too small. It has no layered host.", "mean_linear_strain_percent": -0.038, "by_axis_percent": {"across c": -0.093, "along c": 0.073}, "linear_strain_over_the_dopants'_density_ang3": -0.78, "gap's_further_change_eV": -0.001}, "bands": {"method": "Each method is a self-consistent run in VASP 6.6.1 (our patched build) on the structure above, with a Gaussian smearing of 0.08 eV and no spin–orbit coupling. Our own script unfolds its orbitals by projecting them on the host's Bloch states. A doped cell's band edge is where most of the weight of the host's edge state has gone, so the dopant's own states may lie in the gap beyond it. Where the dopant splits degenerate states, an edge or valley is the mean of those that fold onto one k-point of the cell. Changes are from the same cell with no dopant, and an edge's own shift is against the mean potential at the cores of the host's atoms beyond the dopant's neighbours. A share on an atom is that of the weight within all the atoms' spheres. Carriers count as free where over half of their orbital (or 35%, if that gives a whole number of them) lies on the host's few states nearest the edge, or nearly all on its nearest dozen, and the edge itself holds some. Two filled orbitals that share one such state evenly count as one. The plane waves reach 330 eV, with the PAW files Al_GW, Cd_GW and Se_GW. The undoped host's Fermi surface for that many carriers comes from fine k-meshes of its primitive cell, in the same method, at 0 K, and gives the rigid bands' values. The unfolded band's shift and slope at one pair of k-points then give the values with the dopant, and those with the same carriers in a uniform background in its place. Those points lie away from the array's Bragg planes, on HSE06's surface for the nearest of 0.5, 1, 2 or 3 carriers in the cell. An ordered array also slows an orbital just by mixing in the host's states that it folds nearby, as a random alloy wouldn't. So the slope is divided by that which the same mixture of up to 14 of the nearest would have in the rigid bands. The Fermi level and the edges keep the array's repulsion between those states, except among nearly level ones, whose mean is taken. The optical mass is ne²/ε₀ωp², with ωp unscreened, so a measured plasma edge lies lower by about √ε∞. It has no enhancement by phonons. None of these functionals has the carriers' dynamical screening, which narrows a real doped crystal's gap, and only the hybrid has part of their exchange. The absorption edge is the lowest vertical transition that the carriers don't block, whether or not it's allowed, with no excitons or band tails. The band that holds no carriers is taken to shift as its edge does. The array folds host states near the conduction edge onto each other, and the dopant's self-consistent potential mixes them. The scattering potential is the root-mean-square matrix element between those that first become nearly level, about 0.98 eV from the edge and 0.45 Å⁻¹ apart, times the cell's volume. Where a second band is nearly level at the same wavevector, the mean includes the element with it too, which may be zero by symmetry. In the Born approximation the rate of scattering between them goes as its square. It isn't a mobility, and says nothing of scattering between other states. It's left out where the dopant mixes them strongly with further levels.", "known_error": "The masses missed our check against measured plasma energies: for 10 pairs of host and dopant, HSE06's median error was 32%, and the meta-GGAs' 19 to 34%. In HSE06, Mo in In₂O₃ got no mass, and counts as a miss. P in Ge was within 1%, Sn in In₂O₃ about 10% too light, C in GaAs 45% too heavy, and Nb in SrTiO₃ 65% too light. Two labs' masses for Al in ZnO themselves differ by a factor of 1.8. The rise of the absorption edge, or of the Fermi level over the valence edge, missed our check: for 10 donors in oxides and GaN, HSE06's was always above the measured one, by a median of 0.24 eV, or 82%, and the meta-GGAs' by 0.23 to 0.29 eV. It had the right order in 39 of the 41 pairs of one lab's samples that differ by over 0.05 eV. The gap's narrowing by carriers missed our check: for Si in β-Ga₂O₃ and Zn in GaAs, HSE06 gave only about 12% of that inferred from measurements, and the meta-GGAs about 5%. In our tests on F in ZnO and Al in Si, a cutoff of 620 eV with finer grids moved the meta-GGAs' change of gap, Fermi level and mass by at most 1%. For Al in 54 atoms of Si, a finer k-mesh moved HSE06's by 3%, 1% and under 1%. The array's shape matters. For 147 dopants in two shapes of cell, scaled to one concentration, r²SCAN's change of gap differed by a median of 0.012 eV (28% of it), and for one in ten by over 0.04 eV, or more than its own size. Between two shapes of cell, for 120 donors and acceptors in r²SCAN, the dopant's effect on the Fermi level differed by a median of 0.006 eV (2% of its depth), and for one in ten by over 0.04 eV (9%). Its effect on the mass differed by under 4% of the mass for nine in ten.", "HSE06, a screened hybrid": {"k_mesh": "2×2×2, shifted off Γ", "spin": "It was run without spin.", "outcome": "Each dopant gives 1 free electron to the host's conduction band, or 4.9×10²⁰ cm⁻³.", "undoped_gap_eV": 1.556, "gap_change_eV": -0.067, "conduction_edge": {"shift_eV": -0.11, "weight_kept_percent": 99, "on_the_dopant_percent": 1.5}, "valence_edge": {"shift_eV": -0.043, "weight_kept_percent": 93, "on_the_dopant_percent": 0.1}, "free_electrons": {"with_the_dopant": {"fermi_level_above_the_conduction_edge_eV": 1.111, "fermi_level_above_the_valence_edge_eV": 2.599, "absorption_edge's_rise_eV": 1.196, "optical_mass_in_electron_masses": 0.313, "unscreened_plasma_energy_eV": 1.47}, "undoped_in_a_uniform_background": {"gap_change_eV": -0.058, "fermi_level_above_the_conduction_edge_eV": 1.124, "absorption_edge's_rise_eV": 1.219, "optical_mass_in_electron_masses": 0.311, "unscreened_plasma_energy_eV": 1.47}, "undoped_with_rigid_bands": {"fermi_level_above_the_conduction_edge_eV": 1.107, "absorption_edge's_rise_eV": 1.259, "optical_mass_in_electron_masses": 0.314, "optical_mass_by_axis": {"across c": 0.326, "along c": 0.293}, "unscreened_plasma_energy_eV": 1.46, "states_at_the_fermi_level_per_eV_cm3": 1e+21}}, "band_at_the_fermi_surface": {"slope_over_the_undoped_band's": 1.0, "with_only_the_seven_nearest_put_down_to_the_array": 1.0, "with_the_array's_own_slowing": 1.0, "weight_kept_percent": 97, "on_the_dopant_percent": 1.5, "mostly_in_its_shell": "s", "on_the_replaced_atom_when_undoped_percent": 1.3}, "scattering_potential_for_electrons_eV_ang3": 78.0}, "r²SCAN, a meta-GGA": {"k_mesh": "4×4×4, shifted off Γ", "spin": "It was run without spin.", "outcome": "Each dopant gives 1 free electron to the host's conduction band, or 4.9×10²⁰ cm⁻³.", "undoped_gap_eV": 1.12, "gap_change_eV": -0.023, "conduction_edge": {"shift_eV": -0.063, "weight_kept_percent": 99, "on_the_dopant_percent": 1.4}, "valence_edge": {"shift_eV": -0.04, "weight_kept_percent": 93, "on_the_dopant_percent": 0.1}, "free_electrons": {"with_the_dopant": {"fermi_level_above_the_conduction_edge_eV": 1.086, "fermi_level_above_the_valence_edge_eV": 2.183, "absorption_edge's_rise_eV": 1.205, "optical_mass_in_electron_masses": 0.334, "unscreened_plasma_energy_eV": 1.42}, "undoped_in_a_uniform_background": {"gap_change_eV": -0.014, "fermi_level_above_the_conduction_edge_eV": 1.1, "absorption_edge's_rise_eV": 1.229, "optical_mass_in_electron_masses": 0.332, "unscreened_plasma_energy_eV": 1.43}, "undoped_with_rigid_bands": {"fermi_level_above_the_conduction_edge_eV": 1.096, "absorption_edge's_rise_eV": 1.239, "optical_mass_in_electron_masses": 0.332, "optical_mass_by_axis": {"across c": 0.344, "along c": 0.31}, "unscreened_plasma_energy_eV": 1.42, "states_at_the_fermi_level_per_eV_cm3": 1.1e+21}, "rigid_bands'_change_with_spin_orbit_coupling": {"fermi_level's_depth_eV": 0.002, "optical_mass_percent": 0}}, "band_at_the_fermi_surface": {"slope_over_the_undoped_band's": 0.99, "with_only_the_seven_nearest_put_down_to_the_array": 0.99, "with_the_array's_own_slowing": 0.99, "weight_kept_percent": 98, "on_the_dopant_percent": 1.3, "mostly_in_its_shell": "s", "on_the_replaced_atom_when_undoped_percent": 1.3}, "scattering_potential_for_electrons_eV_ang3": 64.0}, "TASK, a meta-GGA made for band gaps": {"k_mesh": "4×4×4, shifted off Γ", "spin": "It was run without spin.", "outcome": "Each dopant gives 1 free electron to the host's conduction band, or 4.9×10²⁰ cm⁻³.", "undoped_gap_eV": 2.083, "gap_change_eV": -0.04, "conduction_edge": {"shift_eV": -0.078, "weight_kept_percent": 99, "on_the_dopant_percent": 1.2}, "valence_edge": {"shift_eV": -0.038, "weight_kept_percent": 92, "on_the_dopant_percent": 0.0}, "free_electrons": {"with_the_dopant": {"fermi_level_above_the_conduction_edge_eV": 0.948, "fermi_level_above_the_valence_edge_eV": 2.991, "absorption_edge's_rise_eV": 1.051, "optical_mass_in_electron_masses": 0.343, "unscreened_plasma_energy_eV": 1.4}, "undoped_in_a_uniform_background": {"gap_change_eV": -0.04, "fermi_level_above_the_conduction_edge_eV": 0.964, "absorption_edge's_rise_eV": 1.067, "optical_mass_in_electron_masses": 0.338, "unscreened_plasma_energy_eV": 1.41}, "undoped_with_rigid_bands": {"fermi_level_above_the_conduction_edge_eV": 0.955, "absorption_edge's_rise_eV": 1.098, "optical_mass_in_electron_masses": 0.34, "optical_mass_by_axis": {"across c": 0.357, "along c": 0.31}, "unscreened_plasma_energy_eV": 1.41, "states_at_the_fermi_level_per_eV_cm3": 1.1e+21}}, "band_at_the_fermi_surface": {"slope_over_the_undoped_band's": 0.99, "with_only_the_seven_nearest_put_down_to_the_array": 0.99, "with_the_array's_own_slowing": 0.99, "weight_kept_percent": 98, "on_the_dopant_percent": 1.1, "mostly_in_its_shell": "s", "on_the_replaced_atom_when_undoped_percent": 1.5}, "scattering_potential_for_electrons_eV_ang3": 67.0}, "LAK, a meta-GGA made for gaps and bonding": {"k_mesh": "4×4×4, shifted off Γ", "spin": "It was run without spin.", "outcome": "Each dopant gives 1 free electron to the host's conduction band, or 4.9×10²⁰ cm⁻³.", "undoped_gap_eV": 1.469, "gap_change_eV": -0.024, "conduction_edge": {"shift_eV": -0.061, "weight_kept_percent": 99, "on_the_dopant_percent": 1.5}, "valence_edge": {"shift_eV": -0.037, "weight_kept_percent": 92, "on_the_dopant_percent": 0.1}, "free_electrons": {"with_the_dopant": {"fermi_level_above_the_conduction_edge_eV": 1.005, "fermi_level_above_the_valence_edge_eV": 2.45, "absorption_edge's_rise_eV": 1.122, "optical_mass_in_electron_masses": 0.339, "unscreened_plasma_energy_eV": 1.41}, "undoped_in_a_uniform_background": {"gap_change_eV": -0.003, "fermi_level_above_the_conduction_edge_eV": 1.017, "absorption_edge's_rise_eV": 1.155, "optical_mass_in_electron_masses": 0.337, "unscreened_plasma_energy_eV": 1.41}, "undoped_with_rigid_bands": {"fermi_level_above_the_conduction_edge_eV": 1.016, "absorption_edge's_rise_eV": 1.157, "optical_mass_in_electron_masses": 0.337, "optical_mass_by_axis": {"across c": 0.348, "along c": 0.316}, "unscreened_plasma_energy_eV": 1.41, "states_at_the_fermi_level_per_eV_cm3": 1.1e+21}}, "band_at_the_fermi_surface": {"slope_over_the_undoped_band's": 0.99, "with_only_the_seven_nearest_put_down_to_the_array": 0.99, "with_the_array's_own_slowing": 0.99, "weight_kept_percent": 97, "on_the_dopant_percent": 1.5, "mostly_in_its_shell": "s", "on_the_replaced_atom_when_undoped_percent": 1.3}, "scattering_potential_for_electrons_eV_ang3": 78.0}, "agreement": "The methods agree on the number of free carriers. At the undoped lattice the gap narrows in HSE06, r²SCAN, TASK and LAK. Against the rigid bands', the optical mass changes by no more than 8% in HSE06, r²SCAN, TASK and LAK."}, "run_times": ["PBEsol relaxation of a doped cell in VASP, 6 runs (72 atoms): 447 to 997 s each on 16 vCPUs (AMD EPYC, Intel Xeon).", "r²SCAN relaxation of a doped cell in VASP, 2 runs (72 atoms): 1,377 to 2,662 s each on 32 vCPUs (AMD EPYC).", "r²SCAN bands of the doped cell in VASP (72 atoms): 1,240 s on 32 vCPUs (AMD EPYC).", "r²SCAN stress of the doped cell in VASP (72 atoms): 1,407 s on 32 vCPUs (Intel Xeon).", "r²SCAN stress of the undoped cell in VASP (72 atoms): 934 s on 32 vCPUs (AMD EPYC).", "r²SCAN bands of the undoped cell in VASP (72 atoms): 1,562 s on 32 vCPUs (AMD EPYC).", "r²SCAN bands of the undoped cell with carriers in a uniform background in VASP (72 atoms): 929 s on 32 vCPUs (AMD EPYC).", "TASK bands of the doped cell in VASP (72 atoms): 971 s on 32 vCPUs (AMD EPYC).", "TASK bands of the undoped cell in VASP (72 atoms): 1,154 s on 32 vCPUs (Intel Xeon).", "TASK bands of the undoped cell with carriers in a uniform background in VASP (72 atoms): 1,130 s on 32 vCPUs (Intel Xeon).", "LAK bands of the doped cell in VASP (72 atoms): 944 s on 32 vCPUs (AMD EPYC).", "LAK bands of the undoped cell in VASP (72 atoms): 856 s on 32 vCPUs (AMD EPYC).", "LAK bands of the undoped cell with carriers in a uniform background in VASP (72 atoms): 986 s on 32 vCPUs (AMD EPYC).", "HSE06 bands of the doped cell in VASP (72 atoms): 9,087 s on 32 vCPUs (AMD EPYC).", "HSE06 bands of the undoped cell in VASP (72 atoms): 9,563 s on 32 vCPUs (AMD EPYC).", "HSE06 bands of the undoped cell with carriers in a uniform background in VASP (72 atoms): 7,995 s on 32 vCPUs (AMD EPYC)."]}